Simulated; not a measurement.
{"formula": "Li2PuZr2Se6", "space_group": "C2/m", "property": "magnetic ground state among collinear orders", "method": {"name": "r²SCAN", "program": "dft", "known_error": "On compounds of Ce, Yb and the actinides in our tests, it told rightly whether a magnet has a net moment or is an antiferromagnet in 29 of 41, and gave moments to 30 of 43 that have no magnetic order."}, "notes": ["The moments are spins alone, and a site's is that within a sphere whose radius is about 0.4 of its atom's shortest bond.", "The values with spin–orbit coupling rest on a further run, with no atom moved and the spins started along c. All the others leave it out. A small change in an actinide's spin doesn't show that the coupling matters little.", "A partly filled 5f shell has several states in r²SCAN, and a calculation can end in one that is up to 0.1 eV per atom above the lowest, with another gap and another ranking of the magnetic orders. In our tests, r²SCAN's volumes for metals with moments on plutonium ran from 6% too small to 10% too large.", "The moments on plutonium are the spins alone, without the orbital moment, which opposes the spin and is usually as large or larger. The real moments on plutonium, and their order, may be quite different, and in many such metals they vanish. With five 5f electrons plutonium's real moment is about 1 μB at most, and with six it is zero, so a larger spin here doesn't mean a larger real moment.", "DFT can miss strong correlation in the 5f bands of plutonium, so the real states at the Fermi level may be quite different.", "r²SCAN can give a metal moments that are too large, or that the real one lacks, and can choose the wrong order."], "caution": "Some of these results are doubtful; see the notes after them.", "values": {"magnetic_order": "antiferromagnetic", "kind_of_order_is_decided_in_this_method": true, "net_moment_μB_per_formula_unit": 0.0, "site_moments_μB": {"Pu": [4.93, -4.93], "Zr": [0.19, -0.19]}, "with_spin_orbit": {"sizes_of_spin_moments_μB": {"Pu": 4.71, "Zr": 0.2}}, "without_it_on_the_same_k_points": {"sizes_of_spin_moments_μB": {"Pu": 4.93, "Zr": 0.19}}, "list_of_orders": [{"order": "the ground state's order (spins opposed in none of the Pu–Pu pairs at 6.76 Å and 1/3 at 6.87 Å)", "energy_meV_per_magnetic_atom": -3.2}, {"order": "parallel spins", "energy_meV_per_magnetic_atom": 0}, {"order": "spins opposed in none of the Pu–Pu pairs at 6.76 Å and 2/3 at 6.87 Å", "energy_meV_per_magnetic_atom": 13.0}, {"order": "spins opposed in none of the Pu–Pu pairs at 6.76 Å and all at 6.87 Å", "energy_meV_per_magnetic_atom": 31}, {"order": "spins opposed in all of the Pu–Pu pairs at 6.76 Å and 2/3 at 6.87 Å", "energy_meV_per_magnetic_atom": 33}]}, "structure": {"cell": {"a": 6.763, "b": 11.954, "c": 6.879, "beta": 109.64}, "sites": [["Li", "4g", 0, 0.1648, 0], ["Pu", "2c", 0, 0, 0.5], ["Zr", "4h", 0, 0.335, 0.5], ["Se", "4i", 0.2692, 0, 0.2511], ["Se", "8j", 0.2449, 0.3213, 0.2549]], "relaxed_in": "r²SCAN", "starting_structure": "a calculated one from the Alexandria database"}, "ground_state": {"method": "r²SCAN", "program": "dft", "energy_above_hull_meV_per_atom": 37}, "notes_on_the_results": {"notes": ["By their coarse meshes of k-points, the list's energies can be several meV off.", "Spins are parallel out to 6.76 Å, and opposed in 1/3 of the Pu–Pu pairs at 6.87 Å and in all at 7.86 Å. The spins form alternating (001) layers, 6.5 Å apart. With its spins parallel, the net moment is 5.97 μB per formula unit, which counts the spin outside the spheres too.", "This is the lowest state found from seven collinear starts. The list's distances and energies, per Pu, are from rougher runs with fewer k-points, on the structure relaxed from parallel spins. With the full k-points, and relaxed only where that promised a gain, this state lies 5.7 meV per Pu below parallel spins. Relaxing this order promised next to no gain, so its structure is the one to which the parallel start relaxed. The list leaves out further states, from +32 up."]}}